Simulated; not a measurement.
{"formula": "ScI3", "space_group": "R-3", "property": "point defect", "of": {"defect": "Te on I's site"}, "method": {"name": "r²SCAN+rVV10 supercell at one k-point, searched from several starting structures in PBEsol, corrected for its size, and set against HSE06's band edges", "program": "VASP 6.6.1, with our DFT code for the band edges and the permittivity, and pydefect 0.10.1 for the correction", "known_error": "Twenty-four acceptors' levels were 0.26 eV from measured ones on average, and mostly too deep; formation energies were 0.5 eV off for Schottky and Frenkel pairs, nearly all in halides, and a like calculation of neutral oxygen vacancies was 0.8 eV off."}, "notes": ["Charges from +3 to −1 were calculated, in a supercell of 48 atoms whose images lie 12.9 Å apart. There, at one mean-value k-point, away from Γ, VASP relaxed 16 defect structures with PBEsol, and then, with r²SCAN+rVV10, the best at each charge that the defect held. A relaxation stops, often at its first step in the second functional, once it is predicted to gain under 4 meV more in the first or 8 meV in the second, and that gain is counted. One that runs out of steps may have up to 50 meV left. The size correction (after Kumagai and Oba) uses a static permittivity of 5.0 to 10.1 by axis.", "The remaining notes are on the crystal's structure and ground state.", "The gap of a halide in r²SCAN+rVV10 is typically 25 to 35% too narrow, by our tests.", "With spin–orbit coupling a gap in r²SCAN+rVV10 is usually too narrow, so it needn't be nearer the real one than the gap without."], "caution": "Some of these results are doubtful; see the notes after them.", "values": {"host_band_gap_eV": 3.04, "stable_charges": [1, 0, -1], "transition_levels": [{"charges": "+1/0", "above_valence_band_eV": 0.61, "below_conduction_band_eV": 2.43}, {"charges": "0/-1", "above_valence_band_eV": 1.38, "below_conduction_band_eV": 1.66}], "formation_energy_with_fermi_level_at_valence_band_top_eV": {"+3": 1.32, "+2": 0.82, "+1": 0.67, "0": 1.28, "-1": 2.66}, "formation_energy_with_fermi_level_in_mid_gap_eV": 1.14, "growth_for_these_energies": {"favours_the_defect": "most", "chemical_potentials_from_elements_at_0_K_eV": {"Te": -0.69, "I": -1.06}, "in_equilibrium_with": ["I₂ gas at 1000 K and 1 bar", "solid Sc₂Te₃ from the Materials Project"]}, "unpaired_electrons": {"+1": 0, "0": 1, "-1": 0}, "capture_of_a_carrier": {"charge_before": 0, "captures": "electron", "zero_phonon_line_eV": 1.66, "relaxation_energy_eV": 0.41, "mean_phonon_energy_meV": 25, "huang_rhys_factor": 16.4, "classical_barrier_to_nonradiative_capture_eV": 0.94, "emission_peak_if_radiative_eV": 1.25, "emission_width_at_300_K_eV": 0.36}}, "structure": {"cell": {"a": 7.173, "c": 20.402}, "sites": [["Sc", "6c", 0, 0, 0.1664], ["I", "18f", 0.0007, 0.3459, 0.4182]], "relaxed_in": "r²SCAN+rVV10", "starting_structure": "a calculated one from the Materials Cloud three-dimensional crystals database, as copied in the data set Massive Atomic Diversity"}, "ground_state": {"method": "r²SCAN+rVV10", "program": "our DFT code", "energy_above_hull_meV_per_atom": 0, "magnetic_order": "none"}, "notes_on_the_results": {"notes": ["Aligned by the mean electrostatic potential, HSE06's valence-band top lies 0.31 eV below r²SCAN+rVV10's, and its conduction-band bottom 0.40 eV above r²SCAN+rVV10's, whose gap is 2.33 eV with the supercell's settings. These values leave out spin–orbit coupling, which narrows the ground state's gap by 0.35 eV. Unless it is said below, a deep level stays put while those edges move, so its depth changes by that edge's shift.", "At a charge of −1, it has 2 Sc at 2.73 Å, where I had 2 Sc at 2.88 Å. At a charge of 0, with one unpaired electron and 73% of the atoms' spin on one Te, it has 2 Sc at 2.89 Å, where I had 2 Sc at 2.88 Å. At a charge of +1, it has 1 I at 2.80 Å and 2 Sc at 2.91 to 3.02 Å, where I had 2 Sc at 2.88 Å, and lies 0.7 Å off the site, and one I atom has moved 0.8 Å towards the defect's site.", "At a charge of +3 it or the atoms near it can rearrange, but the best such structure that was found misses being stable by 0.65 eV where it comes nearest: it has 3 I at 2.91 to 3.07 Å and 2 Sc at 2.93 Å, where I had 2 Sc at 2.88 Å, and lies 1.7 Å off the site, and 2 Sc atoms have moved 0.9 Å away from the defect's site, and two I have formed a bond of 3.16 Å.", "At a charge of 0 the defect can capture an electron from the conduction-band bottom, which frees 1.66 eV. The atoms then move, by 3.0 amu^½ Å in mass-weighted distance, and give 0.41 eV to phonons, so the emission peaks at 1.25 eV. Of that relaxation, 0.12 eV is the correction for the cell's size, mostly for the ions' polarisation beyond it. The motion and its forces are only those within the cell. By the forces that set off that motion, the phonons' mean energy is 25 meV, and so the Huang–Rhys factor is 16. That makes the band 0.24 eV wide at half its height in the cold, and 0.36 eV at 300 K. The two states' parabolas cross 0.94 eV up, which is the classical barrier to capture without light. Any error in HSE06's gap passes into these energies. Stiff modes rule the phonons' mean energy, so the Huang–Rhys factor is a lower bound. The electron is taken from its band's edge, though by this method it first traps itself in this crystal, by 0.18 eV, which would lower the zero-phonon line by as much. In our tests in GaN, this method's emission peaks were 0.15 to 0.9 eV too low.", "I₂ is taken as no richer than at 1000 K and 1 bar, and all else is at 0 K. With the Fermi level less than 0.38 eV below the conduction-band bottom its energy is below zero, so it would form until it had pushed the Fermi level back.", "The size correction reaches 1.5 eV, so the energy at a charge of +3 is less sure. Only the nearest neighbours are listed, so longer bonds may be left out. HSE06 often makes so wide a gap too narrow, by a few tenths of an eV or, in the widest, by over 2 eV, so levels may lie further from one edge or both than is given, and one just inside the true gap may be missed. The edges' error also passes into the formation energies of charged states, and of those with a shallow or localised carrier."]}, "run_times": {"this_property": ["Our DFT code, r²SCAN single point, 2 runs (8 atoms): 8 s (50 k-points) and 11 s (162 k-points) on 4 vCPUs (AMD EPYC).", "Our DFT code, r²SCAN single point with band energies, 3 runs (8 atoms, 50 k-points): from 12 s (bands at 19 k-points) to 16 s (bands at 41 k-points) on 4 vCPUs (AMD EPYC), summing to 41 s.", "Our DFT code, HSE06 single point with band energies (8 atoms, 50 k-points, bands at 3 k-points): 2.4 min on 16 vCPUs (Intel Xeon).", "Our DFT code, r²SCAN single point with band energies (8 atoms, 4×4×4 k-mesh, bands at 4 k-points): 8 s on 4 vCPUs (Intel Xeon).", "Our DFT code, r²SCAN DFPT Γ-point phonons, permittivity and Born charges with their ground state (8 atoms, 4×4×4 k-mesh, further k-points of its own for the field's response): 45 s on 16 vCPUs (Intel Xeon).", "pydefect, finite-size charge corrections, 19 runs: 2 to 4 s each on 4 vCPUs, summing to 50 s.", "Its runs, timed or not, include those on the perfect crystal, and any on an element, but not those behind its hull of competing phases."]}}